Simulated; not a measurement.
{"formula": "Au2Ga2SeS3", "space_group": "C2", "property": "effective masses", "method": {"name": "r²SCAN without spin–orbit coupling or phonons, as the bare bands' conductivity masses, averaged over each edge's carriers at 300 K", "program": "The DFT code and BoltzTraP2 26.3.1", "known_error": "In our tests against HSE06 with spin–orbit coupling, r²SCAN's mean masses were 8% off for the electrons of 12 semiconductors and 13% off for the holes of nine, which were mostly too light."}, "notes": ["A carrier's mass is the harmonic mean over directions.", "The distance to the next band is the least at one k-point, among the states within 0.1 eV of the edge.", "Spin–orbit coupling on its heavy atoms can change the masses markedly.", "Coordinates of k are in the reciprocal axes of the conventional cell.", "The remaining notes are on the crystal's structure and ground state.", "The gap in r²SCAN is typically 20 to 30% too narrow, by our tests."], "caution": "The crystal's structure or ground state is in some doubt; see the notes after the results.", "structure": {"cell": {"a": 11.55, "b": 5.893, "c": 5.973, "beta": 118.02}, "sites": [["Au", "4c", 0.1381, 0, 0.9111], ["Ga", "4c", 0.1252, 0.6485, 0.3645], ["Se", "2a", 0, 0.4197, 0], ["S", "2b", 0, 0.8687, 0.5], ["S", "4c", 0.2265, 0.3803, 0.6779]], "relaxed_in": "r²SCAN", "starting_structure": "a calculated one from the Open Quantum Materials Database"}, "values": {"electron_mass_mₑ": 0.24, "electron_masses_by_direction_mₑ": {"at 14° from the normal to the ab plane": 0.15, "along b": 0.27, "at 14° from a": 0.45}, "electron_density_of_states_mass_mₑ": 0.25, "effective_density_of_conduction_states_at_300_K_per_cm3": 3.2e+18, "conduction_bottom_at": "Γ", "distance_to_the_next_conduction_band_eV": 0.86, "hole_mass_mₑ": 1.3, "hole_masses_by_direction_mₑ": {"along b": 0.86, "at 2° from the normal to the bc plane": 1.1, "at 2° from c": 4.8}, "hole_density_of_states_mass_mₑ": 1.4, "effective_density_of_valence_states_at_300_K_per_cm3": 4.3e+19, "valence_top_at": "zone-boundary point k = (1, 0, 0)", "distance_to_the_next_valence_band_eV": 0.56}, "ground_state": {"method": "r²SCAN", "program": "dft", "energy_above_hull_meV_per_atom": 100, "magnetic_order": "none"}, "notes_on_the_results": {"notes": ["The remaining notes are on the crystal's structure and ground state.", "The crystal's relaxation moved far from the starting structure."]}, "run_times": {"this_property": ["r²SCAN single point with band energies (8 atoms, 60 k-points, bands at 86 k-points): 21 s on 4 vCPUs (AMD EPYC).", "r²SCAN single point with band energies, 4 runs (8 atoms, 60 k-points): from 11 s (bands at 296 k-points) to 14 s (bands at 320 k-points) on 16 vCPUs (AMD EPYC), summing to 52 s.", "BoltzTraP2, band interpolation and Boltzmann transport (8 atoms, 3 bands, 596 irreducible k-points): 9 s on 4 vCPUs (AMD EPYC).", "Together these used 16 vCPU-minutes."]}}